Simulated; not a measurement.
{"material": "amorphous Ta₀.₇Ga₀.₃O₂.₂ on 4H-SiC", "family": "amorphous insulators on GaN and silicon carbide", "design": {"channel": "4H-SiC", "host": "Ta", "guest": "Ga", "share": 0.3, "nitrogen": 0}, "what": "one cell of amorphous Ta₀.₇Ga₀.₃O₂.₂", "formula": "Ga9Ta21O66", "method": "Quenched from the melt with the learned potential PET-MAD, which also gave the vibrations, and relaxed with its cell in r²SCAN (our DFT code). The gap with vibrations is from one snapshot, so its difference from the gap at rest is noisy. A gap is at Γ. It passes over one filled level for every 20 anions, and up to as many empty ones that are spread over fewer than ten atoms. The optical permittivity is from r²SCAN in VASP.", "check_against_measurements": {"summary": "Barriers for holes were compared with 18 photoemission values from three groups, mostly of simple oxides on GaN. A change of insulator within one group's values was 0.63 eV off, against 1.03 eV for predicting no change, but among the metal oxides alone it was hardly better than predicting no change. Barriers for electrons failed the same check (1.6 eV off, no better than no change), and oxynitrides, the interface's own dipole and the other properties are unchecked.", "properties": {"barrier for holes": {"bar": "missed, with an error in a change of 0.63 eV, where 0.5 was allowed and predicting no change gives 1.03", "least_change_taken_as_resolved": "0.65 eV"}}, "failed": {"barrier for electrons": "an error in a change of 1.63 eV, against a bar of 0.50 and 1.60 for predicting no change"}}, "known_limit": "Against 12 measured cases on GaN and SiC, ten of this method's conduction edges were within about 0.8 eV, as often high as low. MgO's was about 3 eV too low, and that of an oxide of Al and Ti 1.5 eV too high. So a change in the barrier for electrons between insulators was no better than predicting none.", "caveats": ["By our own rule, a cell is partly crystallised if its cations' strongest Bragg peak is over half a perfect crystal's. Glassy ones have 0.15 to 0.4 of it, and some lie between.", "The hybrid's gaps of these glasses can miss those of real films by about 2 eV either way. Silica's is 9.9 eV against a measured 8.9 (Afanas'ev and Stesmans, 2000), and MgO's barriers on GaN are 2.3 eV for holes and 0.1 for electrons, against a measured 1.2 and 2.8 (Supardan and colleagues, 2019)."], "quench_ps": 14.7, "partly_crystallised": false, "density_g_cm3": 6.351, "optical_permittivity_zz": 3.499, "gap_ev": {"r2scan": 4.162, "hse06": 5.282, "dielectric_dependent_pbe0": 6.392, "dielectric_dependent_pbe0_with_vibrations": 6.188}, "cations": {"Ga": {"anions_around": 4.222, "median_bond_angstrom": 1.86}, "Ta": {"anions_around": 5.619, "median_bond_angstrom": 1.951}}, "largest_force_left_ev_angstrom": 0.025, "structure_from_learned_potential": {"lattice_angstrom": [[11.293, 0.0, 0.0], [0.0, 11.293, 0.0], [0.0, 0.0, 11.293]], "sites_fractional": [["Ga", 0.4043, 0.6524, 0.3039], ["O", 0.0706, 0.8925, 0.4527], ["O", 0.3972, 0.6869, 0.1318], ["O", 0.9123, 0.4386, 0.2535], ["Ta", 0.4349, 0.7787, 0.991], ["Ta", 0.6155, 0.3943, 0.9339], ["Ta", 0.3324, 0.5275, 0.072], ["Ta", 0.0901, 0.5843, 0.6647], ["O", 0.4523, 0.5624, 0.4395], ["O", 0.784, 0.9586, 0.162], ["O", 0.8756, 0.9551, 0.7126], ["Ta", 0.6938, 0.9446, 0.0255], ["O", 0.0178, 0.7439, 0.2933], ["O", 0.4987, 0.7883, 0.3295], ["O", 0.5643, 0.0038, 0.917], ["Ta", 0.8204, 0.234, 0.9664], ["Ta", 0.4634, 0.1015, 0.0043], ["O", 0.4107, 0.5983, 0.6891], ["Ga", 0.8001, 0.5465, 0.2688], ["O", 0.1906, 0.9018, 0.1716], ["O", 0.3077, 0.1003, 0.9309], ["O", 0.7079, 0.3103, 0.0643], ["O", 0.7461, 0.1543, 0.329], ["O", 0.5287, 0.4665, 0.069], ["O", 0.0769, 0.0804, 0.6094], ["Ga", 0.0189, 0.3499, 0.8323], ["O", 0.0016, 0.4532, 0.7109], ["O", 0.5122, 0.2769, 0.2905], ["Ta", 0.5324, 0.7302, 0.677], ["Ga", 0.9806, 0.3552, 0.1409], ["Ga", 0.8614, 0.0857, 0.2258], ["O", 0.7847, 0.0727, 0.951], ["O", 0.3971, 0.6063, 0.9327], ["O", 0.1935, 0.554, 0.8111], ["Ga", 0.3475, 0.202, 0.3085], ["Ga", 0.8046, 0.2325, 0.4694], ["O", 0.5131, 0.3857, 0.5546], ["Ta", 0.3482, 0.4448, 0.5223], ["O", 0.4433, 0.8223, 0.5752], ["O", 0.2928, 0.9131, 0.4073], ["Ta", 0.1959, 0.9524, 0.0048], ["O", 0.582, 0.0655, 0.1313], ["O", 0.2072, 0.5442, 0.5524], ["O", 0.141, 0.3367, 0.1295], ["O", 0.9587, 0.621, 0.9448], ["O", 0.2038, 0.1362, 0.3648], ["Ta", 0.7425, 0.9636, 0.5898], ["O", 0.311, 0.3778, 0.6764], ["O", 0.374, 0.9312, 0.0453], ["O", 0.9072, 0.2035, 0.1227], ["O", 0.5831, 0.8137, 0.058], ["O", 0.455, 0.0697, 0.3462], ["Ta", 0.1689, 0.8317, 0.3184], ["O", 0.963, 0.2109, 0.4427], ["Ta", 0.6223, 0.4876, 0.4909], ["Ta", 0.1153, 0.6983, 0.9239], ["O", 0.313, 0.3336, 0.4141], ["O", 0.2626, 0.7967, 0.9213], ["O", 0.1823, 0.595, 0.0503], ["O", 0.7832, 0.6395, 0.1375], ["O", 0.736, 0.3158, 0.8436], ["O", 0.3495, 0.1928, 0.1372], ["O", 0.6421, 0.4998, 0.3127], ["O", 0.9389, 0.3706, 0.975], ["O", 0.1245, 0.0987, 0.0576], ["Ta", 0.8033, 0.6601, 0.9801], ["O", 0.6369, 0.6114, 0.6015], ["Ta", 0.0671, 0.0825, 0.4316], ["Ga", 0.5927, 0.1354, 0.2787], ["Ta", 0.9303, 0.7594, 0.4315], ["O", 0.5121, 0.4245, 0.8087], ["Ta", 0.0001, 0.0544, 0.7503], ["O", 0.9891, 0.0252, 0.2966], ["O", 0.7497, 0.383, 0.4958], ["O", 0.3779, 0.4914, 0.2337], ["Ta", 0.3548, 0.4825, 0.7991], ["O", 0.1102, 0.9891, 0.8493], ["O", 0.0734, 0.7248, 0.76], ["Ta", 0.4579, 0.911, 0.4262], ["O", 0.9397, 0.1995, 0.8143], ["O", 0.8107, 0.6534, 0.3909], ["O", 0.7816, 0.8201, 0.9425], ["O", 0.8329, 0.8928, 0.472], ["O", 0.5178, 0.2449, 0.9528], ["O", 0.1546, 0.2783, 0.8721], ["Ga", 0.5317, 0.4179, 0.2212], ["O", 0.7648, 0.1283, 0.5879], ["O", 0.7, 0.552, 0.9119], ["Ta", 0.2162, 0.2351, 0.0206], ["O", 0.5014, 0.7737, 0.8328], ["O", 0.0624, 0.834, 0.0013], ["O", 0.2499, 0.6915, 0.331], ["O", 0.3212, 0.3959, 0.9652], ["O", 0.6036, 0.9747, 0.4931], ["O", 0.9909, 0.6641, 0.552], ["O", 0.6629, 0.8409, 0.6768]]}, "structure_after_r2scan": {"lattice_angstrom": [[11.471, -0.139, 0.162], [-0.139, 11.016, -0.141], [0.162, -0.141, 11.351]], "sites_fractional": [["Ga", 0.3992, 0.6511, 0.3035], ["O", 0.068, 0.8958, 0.4527], ["O", 0.3863, 0.6888, 0.1321], ["O", 0.9148, 0.4353, 0.2544], ["Ta", 0.4342, 0.7825, 0.9934], ["Ta", 0.6141, 0.3944, 0.9284], ["Ta", 0.3264, 0.5241, 0.0733], ["Ta", 0.0936, 0.5794, 0.66], ["O", 0.4557, 0.5675, 0.436], ["O", 0.7766, 0.9598, 0.165], ["O", 0.8765, 0.9574, 0.7051], ["Ta", 0.6876, 0.9425, 0.0315], ["O", 0.0197, 0.733, 0.3006], ["O", 0.4953, 0.7894, 0.3288], ["O", 0.5537, 0.9878, 0.9272], ["Ta", 0.8172, 0.239, 0.9691], ["Ta", 0.4591, 0.0984, 0.0116], ["O", 0.4106, 0.5949, 0.6855], ["Ga", 0.8041, 0.544, 0.264], ["O", 0.184, 0.8972, 0.1763], ["O", 0.309, 0.0972, 0.9323], ["O", 0.7067, 0.3222, 0.065], ["O", 0.7459, 0.1633, 0.3296], ["O", 0.5231, 0.4692, 0.0618], ["O", 0.0795, 0.0869, 0.6102], ["Ga", 0.0224, 0.3479, 0.8335], ["O", 0.0071, 0.4431, 0.708], ["O", 0.5124, 0.2808, 0.2843], ["Ta", 0.5287, 0.739, 0.6756], ["Ga", 0.9869, 0.356, 0.1378], ["Ga", 0.8595, 0.0878, 0.2276], ["O", 0.771, 0.075, 0.9536], ["O", 0.3914, 0.606, 0.9343], ["O", 0.1928, 0.5409, 0.8106], ["Ga", 0.3488, 0.2007, 0.3075], ["Ga", 0.8077, 0.2426, 0.4686], ["O", 0.5204, 0.3922, 0.5472], ["Ta", 0.3571, 0.4454, 0.5248], ["O", 0.4385, 0.8301, 0.5797], ["O", 0.2943, 0.9109, 0.4096], ["Ta", 0.1896, 0.9468, 0.0092], ["O", 0.5777, 0.0667, 0.135], ["O", 0.2153, 0.5419, 0.5534], ["O", 0.1458, 0.3433, 0.1267], ["O", 0.9615, 0.6196, 0.9262], ["O", 0.2013, 0.1342, 0.3611], ["Ta", 0.7417, 0.9695, 0.5876], ["O", 0.3188, 0.3688, 0.6744], ["O", 0.3662, 0.9315, 0.0565], ["O", 0.9053, 0.2028, 0.1191], ["O", 0.5805, 0.803, 0.0627], ["O", 0.4559, 0.0749, 0.3533], ["Ta", 0.1704, 0.8291, 0.3228], ["O", 0.965, 0.2218, 0.4506], ["Ta", 0.6269, 0.4996, 0.4806], ["Ta", 0.1222, 0.6891, 0.9193], ["O", 0.3191, 0.3319, 0.4154], ["O", 0.2629, 0.7976, 0.9194], ["O", 0.179, 0.5892, 0.0474], ["O", 0.7995, 0.639, 0.1352], ["O", 0.7382, 0.3144, 0.8442], ["O", 0.348, 0.1929, 0.1382], ["O", 0.644, 0.5035, 0.3025], ["O", 0.942, 0.3751, 0.9766], ["O", 0.1242, 0.0977, 0.0641], ["Ta", 0.8114, 0.6599, 0.9777], ["O", 0.6352, 0.6258, 0.5965], ["Ta", 0.0637, 0.0887, 0.4334], ["Ga", 0.5946, 0.1406, 0.2824], ["Ta", 0.9311, 0.7524, 0.4372], ["O", 0.5128, 0.4259, 0.8082], ["Ta", 0.0036, 0.0513, 0.7512], ["O", 0.9798, 0.0303, 0.3028], ["O", 0.7511, 0.3955, 0.4884], ["O", 0.3771, 0.4887, 0.2307], ["Ta", 0.356, 0.4788, 0.7979], ["O", 0.1056, 0.9861, 0.8536], ["O", 0.0941, 0.724, 0.7546], ["Ta", 0.4577, 0.9139, 0.4295], ["O", 0.9381, 0.1954, 0.8191], ["O", 0.8083, 0.645, 0.397], ["O", 0.7821, 0.8216, 0.9463], ["O", 0.8339, 0.8887, 0.4746], ["O", 0.5217, 0.2391, 0.9509], ["O", 0.1506, 0.2689, 0.8738], ["Ga", 0.5329, 0.4216, 0.2118], ["O", 0.7623, 0.1378, 0.5859], ["O", 0.7037, 0.5529, 0.9123], ["Ta", 0.218, 0.2335, 0.0166], ["O", 0.4968, 0.7708, 0.8333], ["O", 0.063, 0.825, 0.0048], ["O", 0.2459, 0.6844, 0.3331], ["O", 0.3225, 0.3895, 0.9604], ["O", 0.6097, 0.9712, 0.4851], ["O", 0.9928, 0.6571, 0.554], ["O", 0.6522, 0.8606, 0.6833]]}, "run_times": ["r²SCAN and HSE06 on the channel's crystal in our DFT code (8 atoms): 8 s on 16 vCPUs (Intel Xeon).", "melt, quench and vibrations of the glass with PET-MAD, 6 runs (96 atoms): 1,334 to 1,470 s each on 4 vCPUs (AMD EPYC).", "r²SCAN relaxation of the glass in our DFT code, 6 runs (96 atoms): 262 to 1,346 s each on 16 vCPUs (Intel Xeon).", "levels of the glass in our DFT code, once with HSE06 and twice with dielectric-dependent PBE0, 6 runs (96 atoms): 199 to 404 s each on 16 vCPUs (AMD EPYC).", "melt and quench of the insulator on the channel with PET-MAD, 10 runs (276 atoms): 1,074 to 2,753 s each on 16 vCPUs (AMD EPYC).", "r²SCAN relaxation of the stack in our DFT code, 10 runs (372 atoms): 170 to 690 s each on 16 vCPUs (AMD EPYC, Intel Xeon)."]}